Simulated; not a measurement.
{"formula": "Tl2CuF8", "space_group": "C2/m", "property": "magnetic ordering temperature, exchange couplings and magnons", "method": {"name": "r²SCAN+U (U = 3 eV on Cu) fit to collinear orders' energies, with a classical Monte Carlo", "program": "The DFT code and UppASD 6.0.2", "known_error": "Our tests had too few crystals with such spins to give its error."}, "notes": ["The couplings are from the energies of collinear orders, with the relaxed crystal held. 10 runs were made, in cells of up to 22 atoms. The k-meshes have 32 to 36 points.", "The Curie–Weiss temperature is much rougher than an ordering temperature, and can have the wrong sign where couplings compete.", "With the same couplings, quantum spins S would have mean-field and Curie–Weiss temperatures (S + 1)/S times as large as these classical ones.", "With a U the couplings and magnons may still be too strong. Classical spins order too low, which can hide that in the temperature.", "The values leave out spin–orbit coupling.", "The remaining notes are on the crystal's structure and ground state.", "In our tests on five chlorides and bromides, the gap in r²SCAN with a U was up to 1.5 eV too narrow. We have tested no fluoride, whose gap may be several eV too narrow.", "r²SCAN+U can choose the wrong magnetic order, or give one to a crystal that really has none.", "Where Cu is beyond divalent, the gap and the moments can be false: r²SCAN with a U gave both to LaCuO₃, whose films are paramagnetic metals (Wang et al., arXiv:2504.07369, 2025)."], "structure": {"cell": {"a": 9.128, "b": 6.887, "c": 4.775, "beta": 105.59}, "sites": [["Tl", "4i", 0.3235, 0, 0.5979], ["Cu", "2a", 0, 0, 0], ["F", "4i", 0.1242, 0, 0.75], ["F", "4i", 0.4273, 0, 0.2215], ["F", "8j", 0.152, 0.1947, 0.2622]], "relaxed_in": "r²SCAN+U (U = 3 eV on Cu)", "starting_structure": "a calculated one from the Alexandria database"}, "values": {"neel_temperature_K": null}, "ground_state": {"method": "r²SCAN+U", "program": "dft", "energy_above_hull_meV_per_atom": 19, "magnetic_order": "antiferromagnetic"}, "notes_on_the_results": {"notes": ["Without a U, this fit gave KCuF₃ five times its measured temperature, so with spins on Cu none of the figures below is given as a value.", "They are fitted to E = −Σ J e·e over pairs of unit vectors, so a positive J favours parallel spins. There are 5 couplings, out to 8.4 Å, which take in those of longer bonds. The fit has no separate term for one bond within that reach, at 8.20 Å, so its coupling is either missing or taken in by others. They have as many terms as there are energies, so nothing tests the fit. The spins are Cu 1.0 μB, by the orders' net moments.", "The chief couplings in meV, each with the first atom's number of such neighbours and how their spins lie: Cu–Cu −0.21 (2 at 4.78 Å, opposed), −0.52 (4 at 5.72 Å, opposed), −0.01 (4 at 6.62 Å, parallel), −0.02 (2 at 6.89 Å, parallel), 0.00 (4 at 8.38 Å, opposed).", "All of one atom's couplings add up to: Cu +2.41 meV. In such a sum each counts as positive where it favours this order. In the model, parallel spins lie 2.5 meV per spin above this order, with the structure held.", "In the model this order is stable against every small turn, so no spiral, canting or other order lies lower.", "In a classical Monte Carlo (UppASD) it orders at 6.4 K, against 9.3 K in mean field. The Curie–Weiss temperature is −10.0 K for these classical spins.", "Magnons, by UppASD's linear spin-wave theory without anisotropy: their band is 5.0 meV wide, and long waves travel at 3.2 km/s in the fastest direction and 1.3 in the slowest."]}, "run_times": {"this_property": ["r²SCAN+U single point, 6 runs (22 atoms, 36 k-points, spin-polarised): 12 to 40 s each on 4 vCPUs, summing to 2.9 min.", "r²SCAN+U single point, 4 runs (22 atoms, spin-polarised): from 6 s (32 k-points) to 14 s (36 k-points) on 16 vCPUs, summing to 42 s.", "UppASD, classical Heisenberg Monte Carlo temperature scan with the model's ground state and spin waves (2 spins and 16 couplings per cell, supercells of some thousands of spins): 16 s on 16 vCPUs (AMD EPYC).", "Together these used 27 vCPU-minutes."]}}